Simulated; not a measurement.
{"series": "Selective deposition: a molecule's loss from a layer of iPrOH [isopropanol] on each surface, by H₂O [water]", "what_changes": "the surface", "about": "These values are gathered from the members' own records, and the series may have further members that aren't given here. A pair of members is compared in the methods that have both. The methods disagree on it if two put it in opposite orders, each by more than any stated margin, and it's otherwise too close to tell if one is within that margin. Signs are counted likewise. A percentage is null where the mean size is within the margin. Agreement between methods doesn't show that they're right.", "quantities": [{"quantity": "the energy of the fastest reaction's top, from the reactants, in eV", "methods_and_checks": ["Each member is the first loss from one small, full layer, of a molecule from its better-held half (or of the nearest pairs, for a disulfide). A molecule's going back as it came is left out of the losses by heat. Which sorts were searched depends on what lies near those molecules, such as a proton of the face's, so a difference between members may be their packings' doing. A lower path, or another reaction altogether, may exist. Plane-wave PAW DFT on slabs in the DFT code. Learned potentials proposed the structures, r²SCAN+rVV10 converged them, and any other method is a single point on those. Energies have no zero-point terms. The fastest of the searched reactions is taken for each member, by transition-state theory at 250 °C and 10 Pa, so its sort can change along the series. No rate can exceed the gas's collisions with a site. A star marks what is bound to the surface, and an amorphous face is one small patch, whose sites may not be typical. A product can fall back until its by-product leaves, or until a further step uses it up, which is assumed to take a second. An H atom that splits off an arriving molecule on a metal is assumed not to return. This method's transition states missed our check against measurements: r²SCAN+rVV10 put 18 of 19, mostly of small molecules on silicon and metals, lower against the gas than experiments do, and was off by 0.38 eV on average (76% of their mean size, or 3.7 decades in a rate at 250 °C), and rev-vdW-DF2 by 0.30 eV (59%). A second check judged r²SCAN+rVV10's mean errors by pass marks that we fixed beforehand. Its measurements are mostly of small molecules, and its desorptions mostly of weakly bound ones, near 200 K. The 55 free-energy barriers to desorption from metals were 22% off, mostly too high, which passes, but is no better than guessing one value for all (rev-vdW-DF2 was 30% off, mostly too low, and misses). Without Au and Ag r²SCAN+rVV10's error is 32%, which would miss. The 31 on bare oxides and graphite were 18% off, which passes (rev-vdW-DF2 was 29% off, and misses). The 20 prefactors of desorption were 1.5 decades off, mostly too high, which only just passes, but is no better than guessing one value for all. The 16 free-energy barriers to a first reaction on metals were 26% off, mostly too low, which misses (rev-vdW-DF2 was 26% off, mostly too low, and misses). The 14 free-energy barriers to a layer's decomposition on metals were 51% off, mostly too high, which misses, and is no better than guessing one value for all (rev-vdW-DF2 was 50% off, and misses). The worst was four times too high, in a perfect layer that left its fragments no free site, and 3 more layers gave no value. The 10 chances that a precursor reacts at a collision were 4.2 decades off, too high in 8, which misses, and is no better than guessing one value for all (rev-vdW-DF2 was 4.0 decades off, too high in 8, and misses). About half of those references are our estimates from the dose that saturates a face, whereas the calculation is for its best site. The 12 chances that H₂ or CH₄ reacts at a collision with a metal were 1.6 decades off, too high in 12, which passes (rev-vdW-DF2 was 1.0 decades off, too high in 10, and passes). The 43 full layers' densities were 27% off, which misses. On metals the outcome was right for 42 of 43 molecules that react on heating, and 18 of 27 that leave whole, which misses. Another 5 of its slowest cases hadn't ended. No rate was checked for a precursor of Mo, Ru or Hf, on a native oxide, or for any precursor on a layer. These are calculated steps on ideal slabs, and no forecast of whether or where a film grows, even where the methods agree. A rule that we built on such steps called 22 of 50 published cases of selective deposition rightly (44%), where always saying “no selectivity” gets 25."], "members": [{"member": "amorphous HfO₂ with 6.7 OH per nm²", "note": "C₃H₇O* + H₂O → iPrOH + OH*. Its top has no imaginary vibration among the atoms that were moved, so it's very flat, or needs more of the face to move. Where a top has no imaginary vibration, its softest one is taken as the reaction's. The layer is crowded, in that its weakest molecule gains 0.6 eV less than a lone one in r²SCAN+rVV10. Any one molecule's loss can relieve that, so a fast loss may only thin the layer. ", "r²SCAN+rVV10": -0.04, "rev-vdW-DF2": 0.1, "optB88-vdW": 0.02, "HSE06-D3(BJ)": 0.11, "ωB97M-V": -0.02}, {"member": "bare Cu(111)", "note": "C₃H₇O* + H₂O → iPrOH + OH*. In r²SCAN+rVV10 its products lie 0.77 eV above that top, which can matter more to its rate. Its cell is the wider one. ", "r²SCAN+rVV10": -0.23, "rev-vdW-DF2": -0.2, "optB88-vdW": -0.25}]}, {"quantity": "the fastest reaction's barrier from the bound molecule, in eV", "methods_and_checks": ["Each member is the first loss from one small, full layer, of a molecule from its better-held half (or of the nearest pairs, for a disulfide). A molecule's going back as it came is left out of the losses by heat. Which sorts were searched depends on what lies near those molecules, such as a proton of the face's, so a difference between members may be their packings' doing. A lower path, or another reaction altogether, may exist. Plane-wave PAW DFT on slabs in the DFT code. Learned potentials proposed the structures, r²SCAN+rVV10 converged them, and any other method is a single point on those. Energies have no zero-point terms. The fastest of the searched reactions is taken for each member, by transition-state theory at 250 °C and 10 Pa, so its sort can change along the series. No rate can exceed the gas's collisions with a site. A star marks what is bound to the surface, and an amorphous face is one small patch, whose sites may not be typical. A product can fall back until its by-product leaves, or until a further step uses it up, which is assumed to take a second. An H atom that splits off an arriving molecule on a metal is assumed not to return. This method's transition states missed our check against measurements: r²SCAN+rVV10 put 18 of 19, mostly of small molecules on silicon and metals, lower against the gas than experiments do, and was off by 0.38 eV on average (76% of their mean size, or 3.7 decades in a rate at 250 °C), and rev-vdW-DF2 by 0.30 eV (59%). A second check judged r²SCAN+rVV10's mean errors by pass marks that we fixed beforehand. Its measurements are mostly of small molecules, and its desorptions mostly of weakly bound ones, near 200 K. The 55 free-energy barriers to desorption from metals were 22% off, mostly too high, which passes, but is no better than guessing one value for all (rev-vdW-DF2 was 30% off, mostly too low, and misses). Without Au and Ag r²SCAN+rVV10's error is 32%, which would miss. The 31 on bare oxides and graphite were 18% off, which passes (rev-vdW-DF2 was 29% off, and misses). The 20 prefactors of desorption were 1.5 decades off, mostly too high, which only just passes, but is no better than guessing one value for all. The 16 free-energy barriers to a first reaction on metals were 26% off, mostly too low, which misses (rev-vdW-DF2 was 26% off, mostly too low, and misses). The 14 free-energy barriers to a layer's decomposition on metals were 51% off, mostly too high, which misses, and is no better than guessing one value for all (rev-vdW-DF2 was 50% off, and misses). The worst was four times too high, in a perfect layer that left its fragments no free site, and 3 more layers gave no value. The 10 chances that a precursor reacts at a collision were 4.2 decades off, too high in 8, which misses, and is no better than guessing one value for all (rev-vdW-DF2 was 4.0 decades off, too high in 8, and misses). About half of those references are our estimates from the dose that saturates a face, whereas the calculation is for its best site. The 12 chances that H₂ or CH₄ reacts at a collision with a metal were 1.6 decades off, too high in 12, which passes (rev-vdW-DF2 was 1.0 decades off, too high in 10, and passes). The 43 full layers' densities were 27% off, which misses. On metals the outcome was right for 42 of 43 molecules that react on heating, and 18 of 27 that leave whole, which misses. Another 5 of its slowest cases hadn't ended. No rate was checked for a precursor of Mo, Ru or Hf, on a native oxide, or for any precursor on a layer. These are calculated steps on ideal slabs, and no forecast of whether or where a film grows, even where the methods agree. A rule that we built on such steps called 22 of 50 published cases of selective deposition rightly (44%), where always saying “no selectivity” gets 25."], "members": [{"member": "amorphous HfO₂ with 6.7 OH per nm²", "note": "C₃H₇O* + H₂O → iPrOH + OH*. Its top has no imaginary vibration among the atoms that were moved, so it's very flat, or needs more of the face to move. Where a top has no imaginary vibration, its softest one is taken as the reaction's. The layer is crowded, in that its weakest molecule gains 0.6 eV less than a lone one in r²SCAN+rVV10. Any one molecule's loss can relieve that, so a fast loss may only thin the layer. ", "r²SCAN+rVV10": 0.78, "rev-vdW-DF2": 0.85, "optB88-vdW": 0.87, "HSE06-D3(BJ)": 0.83, "ωB97M-V": 0.79}, {"member": "bare Cu(111)", "note": "C₃H₇O* + H₂O → iPrOH + OH*. In r²SCAN+rVV10 its products lie 0.77 eV above that top, which can matter more to its rate. Its cell is the wider one. ", "r²SCAN+rVV10": 0.16, "rev-vdW-DF2": 0.08, "optB88-vdW": 0.1}]}, {"quantity": "the fastest reaction's effective free-energy barrier G at 250 °C and 10 Pa, in eV, such that its rate for a site is (kT/h) exp(−G/kT)"}]}